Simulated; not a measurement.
{"formula": "C4H5N9Zn", "space_group": "P2_1/c", "property": "point defect", "of": {"defect": "N vacancy", "site": ["N", "4e", 0.3088, 0.7383, 0.2748]}, "method": {"name": "r²SCAN+rVV10 supercell at one k-point, searched from several starting structures in PBEsol, corrected for its size, and set against HSE06's band edges", "program": "VASP 6.6.1, with our DFT code for the band edges and the permittivity, and pydefect 0.10.1 for the correction", "known_error": "Seven anion vacancies' levels were 0.6 eV from measured ones on average; formation energies were 0.5 eV off for Schottky and Frenkel pairs, nearly all in halides, and a like calculation of neutral oxygen vacancies was 0.8 eV off."}, "notes": ["Only the nearest neighbours are listed, so longer bonds may be left out.", "The remaining notes are on the crystal's structure and ground state.", "The gap in r²SCAN+rVV10 is typically 20 to 30% too narrow, by our tests."], "caution": "Some of these results are doubtful; see the notes after them.", "structure": {"cell": {"a": 7.669, "b": 13.681, "c": 10.192, "beta": 129.6}, "sites": [["Zn", "4e", 0.0185, 0.1363, 0.4586], ["C", "4e", 0.016, 0.7462, 0.7954], ["C", "4e", 0.2111, 0.6958, 0.8259], ["C", "4e", 0.4375, 0.571, 0.3167], ["C", "4e", 0.4578, 0.6633, 0.4025], ["N", "4e", 0.0784, 0.2287, 0.634], ["N", "4e", 0.0969, 0.1818, 0.3172], ["N", "4e", 0.246, 0.5472, 0.1635], ["N", "4e", 0.2548, 0.2085, 0.2075], ["N", "4e", 0.2819, 0.0418, 0.6305], ["N", "4e", 0.2647, 0.1548, 0.316], ["N", "4e", 0.3088, 0.7383, 0.2748], ["N", "4e", 0.4104, 0.5002, 0.6224], ["N", "4e", 0.4871, 0.0699, 0.7587], ["H", "4e", 0.1506, 0.6304, 0.7458], ["H", "4e", 0.3324, 0.671, 0.9583], ["H", "4e", 0.3954, 0.721, 0.7493], ["H", "4e", 0.3651, 0.1854, 0.0093], ["H", "4e", 0.4034, 0.6481, 0.477]], "relaxed_in": "r²SCAN+rVV10", "starting_structure": "a measured one from the Crystallography Open Database"}, "values": {"stable_charges": null, "transition_levels": null, "formation_energy_with_fermi_level_at_valence_band_top_eV": null, "formation_energy_with_fermi_level_in_mid_gap_eV": null}, "ground_state": {"method": "r²SCAN+rVV10", "program": "our DFT code", "energy_above_hull_meV_per_atom": 242, "magnetic_order": "none"}, "notes_on_the_results": {"notes": ["Charges from +3 to −1 were calculated, in a supercell of 152 atoms whose images lie 10.2 Å apart. There, at one mean-value k-point, away from Γ, VASP relaxed ten defect structures with PBEsol, and then, with r²SCAN+rVV10, the best at each charge that the defect held. A relaxation stops, often at its first step in the second functional, once it is predicted to gain under 4 meV more in the first or 8 meV in the second, and that gain is counted. One that runs out of steps may have up to 50 meV left. The size correction (after Kumagai and Oba) uses a static permittivity of 3.1 to 3.7 by axis. Of three sites it is on the one that is lowest at a charge of +1, by 0.77 and 0.77 eV in PBEsol. Its other charges were started only there, and on another site its levels may differ. Of the nine sites that N has, only three were calculated.", "The band edges are HSE06's, by our DFT code, 5.6 eV apart. Aligned by the mean electrostatic potential, HSE06's valence-band top lies 0.75 eV below r²SCAN+rVV10's, and its conduction-band bottom 0.57 eV above r²SCAN+rVV10's, whose gap is 4.31 eV with the supercell's settings. Unless it is said below, a deep level stays put while those edges move, so its depth changes by that edge's shift.", "The defect's levels aren't settled, since at a charge of +2 a run didn't finish or didn't settle.", "The study goes on without counting those runs of the defect, so none of the numbers below is settled. That leaves no calculated state at a charge of +2, though one there may be stable. It may lie far lower, so any formation energy below may be far too high, and any charge beyond those that were calculated is a guess. As the Fermi level rises through the gap, the defect's charge goes from +1 to 0, then −1. (+1/0) lies 0.02 eV above the valence-band top and 5.60 eV below the conduction-band bottom. (0/−1) lies 3.95 eV above the valence-band top and 1.67 eV below the conduction-band bottom.", "At a charge of +1, one H atom nearby moves 1.4 Å, into the empty site, and then has 2 C at 1.22 to 1.41 Å, while one other H atom moves 1.0 Å towards the site. At a charge of 0, with one unpaired electron and 53% of the atoms' spin on one C, one H atom nearby moves 1.5 Å, and then has 1 C at 1.09 Å, while one other H atom moves 1.1 Å, and one C and one H have formed a bond of 1.09 Å. At a charge of −1, one H atom nearby moves 1.6 Å, and then has 1 C at 1.08 Å, while 2 other H atoms move 0.8 to 1.2 Å, and one C and one H have formed a bond of 1.10 Å.", "Formation energy, not settled: 1.24 eV with the Fermi level in mid-gap (1.23 eV at the valence-band top and −0.42 eV at the conduction-band bottom), with a chemical potential, counted from the element at 0 K, of 0.00 eV for N, in equilibrium with elemental C and solid C₃H₆N₆. By these energies the crystal can't form from H₂ and N₂ at 1000 K and 1 bar (−0.71 eV for H and −1.03 eV for N), so, of the growths that its competing phases allow, the one that needs the least of those gases is taken, whether or not it is the best. Where the energy is below zero, the defect would form until it had moved the Fermi level. These energies put the crystal 236 meV per atom above its competing phases of other formulas, so it is taken as level with them, which narrows the chemical potentials' range or fixes them.", "At a charge of −1 the defect can capture a hole from the valence-band top, which frees 3.95 eV. Its luminescence isn't settled, since its levels aren't, so these numbers are only for information. The atoms then move, by 3.9 amu^½ Å in mass-weighted distance, and give 0.50 eV to phonons, so the emission peaks at 3.46 eV. Of that relaxation, 0.15 eV is the correction for the cell's size, mostly for the ions' polarisation beyond it. The motion and its forces are only those within the cell. By the forces that set off that motion, the phonons' mean energy is 109 meV, and so the Huang–Rhys factor is 4.6. That makes the band 0.55 eV wide at half its height in the cold, and 0.55 eV at 300 K. The two states' parabolas cross 6.0 eV up, which is the classical barrier to capture without light. Any error in HSE06's gap passes into these energies.", "At a charge of +2 at least one starting structure didn't settle, or rearranged the whole cell, and is left out. (+1/0) lies inside r²SCAN+rVV10's own valence band, and is in the gap only if it really stays put while that edge moves to HSE06's.", "The remaining notes are on the crystal's structure and ground state.", "Its volume ends 7% smaller than in the measured structure from which it began. The calculation leaves out thermal and zero-point expansion."]}, "run_times": {"this_property": ["Our DFT code, r²SCAN single point, 2 runs (76 atoms): 13 s (12 k-points) and 20 s (48 k-points) on 16 vCPUs (AMD EPYC).", "Our DFT code, r²SCAN single point with band energies, 3 runs (76 atoms): from 16 s (12 k-points, bands at 14 k-points) to 40 s (12 k-points, bands at 74 k-points) on 16 vCPUs (AMD EPYC), summing to 74 s.", "Our DFT code, HSE06 single point (76 atoms, 8 k-points): 3.3 min on 32 vCPUs (AMD EPYC).", "Our DFT code, r²SCAN DFPT Γ-point phonons, permittivity and Born charges with their ground state (76 atoms, 12 k-points, further k-points of its own for the field's response): 4.5 min on 16 vCPUs (AMD EPYC).", "pydefect, finite-size charge corrections, 9 runs: 2 to 4 s each on 4 vCPUs, summing to 25 s.", "Its runs, timed or not, include those on the perfect crystal, and any on an element, but not those behind its hull of competing phases."]}}